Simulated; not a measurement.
{"material": "amorphous Ga₀.₅La₀.₅O₁.₀₉N₀.₂₇ on 4H-SiC", "family": "amorphous insulators on GaN and silicon carbide", "design": {"channel": "4H-SiC", "host": "Ga", "guest": "La", "share": 0.5, "nitrogen": 0.2}, "what": "one periodic stack of amorphous Ga₀.₅La₀.₅O₁.₀₉N₀.₂₇ and 4H-SiC(0001), with two interfaces", "formula": "Ga21La21C120H24N14O54Si120", "method": "Quenched from the melt with the learned potential PET-MAD, and partly relaxed in r²SCAN with the channel's inner planes held. The barriers use this stack's line-up, HSE06 edges for the channel, and dielectric-dependent PBE0 edges for the vibrating glass. The channel is two mirrored halves, whose backs are capped with hydrogen and face each other across a gap.", "check_against_measurements": {"summary": "Barriers for holes were compared with 18 photoemission values from three groups, mostly of simple oxides on GaN. A change of insulator within one group's values was 0.63 eV off, against 1.03 eV for predicting no change, but among the metal oxides alone it was hardly better than predicting no change. Barriers for electrons failed the same check (1.6 eV off, no better than no change), and oxynitrides, the interface's own dipole and the other properties are unchecked.", "properties": {"barrier for holes": {"bar": "missed, with an error in a change of 0.63 eV, where 0.5 was allowed and predicting no change gives 1.03", "least_change_taken_as_resolved": "0.65 eV"}}, "failed": {"barrier for electrons": "an error in a change of 1.63 eV, against a bar of 0.50 and 1.60 for predicting no change"}}, "known_limit": "Against 12 measured cases on GaN and SiC, ten of this method's conduction edges were within about 0.8 eV, as often high as low. MgO's was about 3 eV too low, and that of an oxide of Al and Ti 1.5 eV too high. So a change in the barrier for electrons between insulators was no better than predicting none.", "caveats": ["By our own rule, a cell is partly crystallised if its cations' strongest Bragg peak is over half a perfect crystal's. Glassy ones have 0.15 to 0.4 of it, and some lie between.", "The hybrid's gaps of these glasses can miss those of real films by about 2 eV either way. Silica's is 9.9 eV against a measured 8.9 (Afanas'ev and Stesmans, 2000), and MgO's barriers on GaN are 2.3 eV for holes and 0.1 for electrons, against a measured 1.2 and 2.8 (Supardan and colleagues, 2019)."], "quench_ps": 13.8, "partly_crystallised": false, "strongest_bragg_peak_of_the_cations": 0.206, "barriers_ev": {"electrons": 0.552, "holes": 0.528}, "r2scan_gap_at_one_k_point_ev": 0.11, "largest_force_left_ev_angstrom": 0.122, "structure_from_learned_potential": {"lattice_angstrom": [[9.228, 5.328, 0.0], [-9.228, 5.328, 0.0], [0.0, 0.0, 46.367]], "sites_fractional": [["Si", 0.0061, 0.4975, 0.5966], ["Si", 0.171, 0.8325, 0.5919], ["Si", 0.0017, 0.9988, 0.5912], ["Si", 0.1689, 0.3321, 0.5925], ["Si", 0.3363, 0.6681, 0.5893], ["Si", 0.331, 0.1656, 0.5903], ["Si", 0.5002, 0.5005, 0.5886], ["Si", 0.6676, 0.8328, 0.5892], ["Si", 0.5041, 0.003, 0.5904], ["Si", 0.6663, 0.3337, 0.5929], ["Si", 0.8314, 0.6637, 0.5912], ["Si", 0.8355, 0.168, 0.5935], ["C", 0.1671, 0.6652, 0.5779], ["C", 0.3336, 0.9997, 0.5768], ["C", 0.1658, 0.1652, 0.5772], ["C", 0.3328, 0.4997, 0.5767], ["C", 0.503, 0.8353, 0.5764], ["C", 0.5003, 0.3322, 0.5771], ["C", 0.6703, 0.6688, 0.5753], ["C", 0.8349, 0.0001, 0.5776], ["C", 0.6702, 0.1703, 0.5778], ["C", 0.836, 0.4985, 0.5795], ["C", 0.0016, 0.831, 0.5786], ["C", 0.0023, 0.3331, 0.5788], ["Si", 0.1657, 0.6657, 0.5374], ["Si", 0.3331, 0.9997, 0.5368], ["Si", 0.166, 0.1664, 0.5369], ["Si", 0.3328, 0.4996, 0.5365], ["Si", 0.5005, 0.8339, 0.5363], ["Si", 0.5004, 0.3331, 0.5367], ["Si", 0.6674, 0.6669, 0.5358], ["Si", 0.8337, 0.0005, 0.537], ["Si", 0.6679, 0.1681, 0.5374], ["Si", 0.8343, 0.4991, 0.5381], ["Si", 0.0002, 0.8327, 0.5373], ["Si", 0.0002, 0.3338, 0.5381], ["C", 0.1667, 0.5, 0.5233], ["C", 0.3333, 0.8333, 0.5233], ["C", 0.1667, 1.0, 0.5233], ["C", 0.3333, 0.3333, 0.5233], ["C", 0.5, 0.6667, 0.5233], ["C", 0.5, 0.1667, 0.5233], ["C", 0.6667, 0.5, 0.5233], ["C", 0.8333, 0.8333, 0.5233], ["C", 0.6667, 1.0, 0.5233], ["C", 0.8333, 0.3333, 0.5233], ["C", 0.0, 0.6667, 0.5233], ["C", 0.0, 0.1667, 0.5233], ["Si", 0.1667, 0.5, 0.4824], ["Si", 0.3333, 0.8333, 0.4824], ["Si", 0.1667, 1.0, 0.4824], ["Si", 0.3333, 0.3333, 0.4824], ["Si", 0.5, 0.6667, 0.4824], ["Si", 0.5, 0.1667, 0.4824], ["Si", 0.6667, 0.5, 0.4824], ["Si", 0.8333, 0.8333, 0.4824], ["Si", 0.6667, 1.0, 0.4824], ["Si", 0.8333, 0.3333, 0.4824], ["Si", 0.0, 0.6667, 0.4824], ["Si", 0.0, 0.1667, 0.4824], ["C", 0.1667, 0.6667, 0.4688], ["C", 0.3333, 0.0, 0.4688], ["C", 0.1667, 0.1667, 0.4688], ["C", 0.3333, 0.5, 0.4688], ["C", 0.5, 0.8333, 0.4688], ["C", 0.5, 0.3333, 0.4688], ["C", 0.6667, 0.6667, 0.4688], ["C", 0.8333, 0.0, 0.4688], ["C", 0.6667, 0.1667, 0.4688], ["C", 0.8333, 0.5, 0.4688], ["C", 0.0, 0.8333, 0.4688], ["C", 0.0, 0.3333, 0.4688], ["Si", 0.1667, 0.6667, 0.4281], ["Si", 0.3333, 0.0, 0.4281], ["Si", 0.1667, 0.1667, 0.4281], ["Si", 0.3333, 0.5, 0.4281], ["Si", 0.5, 0.8333, 0.4281], ["Si", 0.5, 0.3333, 0.4281], ["Si", 0.6667, 0.6667, 0.4281], ["Si", 0.8333, 0.0, 0.4281], ["Si", 0.6667, 0.1667, 0.4281], ["Si", 0.8333, 0.5, 0.4281], ["Si", 0.0, 0.8333, 0.4281], ["Si", 0.0, 0.3333, 0.4281], ["C", 1.0, 0.5, 0.4147], ["C", 0.1667, 0.8333, 0.4147], ["C", 0.0, 0.0, 0.4147], ["C", 0.1667, 0.3333, 0.4147], ["C", 0.3333, 0.6667, 0.4147], ["C", 0.3333, 0.1667, 0.4147], ["C", 0.5, 0.5, 0.4147], ["C", 0.6667, 0.8333, 0.4147], ["C", 0.5, 1.0, 0.4147], ["C", 0.6667, 0.3333, 0.4147], ["C", 0.8333, 0.6667, 0.4147], ["C", 0.8333, 0.1667, 0.4147], ["Si", 1.0, 0.5, 0.3738], ["Si", 0.1667, 0.8333, 0.3738], ["Si", 0.0, 0.0, 0.3738], ["Si", 0.1667, 0.3333, 0.3738], ["Si", 0.3333, 0.6667, 0.3738], ["Si", 0.3333, 0.1667, 0.3738], ["Si", 0.5, 0.5, 0.3738], ["Si", 0.6667, 0.8333, 0.3738], ["Si", 0.5, 1.0, 0.3738], ["Si", 0.6667, 0.3333, 0.3738], ["Si", 0.8333, 0.6667, 0.3738], ["Si", 0.8333, 0.1667, 0.3738], ["C", 0.1667, 0.6667, 0.3602], ["C", 0.3333, 0.0, 0.3602], ["C", 0.1667, 0.1667, 0.3602], ["C", 0.3333, 0.5, 0.3602], ["C", 0.5, 0.8333, 0.3602], ["C", 0.5, 0.3333, 0.3602], ["C", 0.6667, 0.6667, 0.3602], ["C", 0.8333, 0.0, 0.3602], ["C", 0.6667, 0.1667, 0.3602], ["C", 0.8333, 0.5, 0.3602], ["C", 0.0, 0.8333, 0.3602], ["C", 0.0, 0.3333, 0.3602], ["H", 0.1667, 0.6667, 0.3371], ["H", 0.3333, 0.0, 0.3371], ["H", 0.1667, 0.1667, 0.3371], ["H", 0.3333, 0.5, 0.3371], ["H", 0.5, 0.8333, 0.3371], ["H", 0.5, 0.3333, 0.3371], ["H", 0.6667, 0.6667, 0.3371], ["H", 0.8333, 0.0, 0.3371], ["H", 0.6667, 0.1667, 0.3371], ["H", 0.8333, 0.5, 0.3371], ["H", 0.0, 0.8333, 0.3371], ["H", 0.0, 0.3333, 0.3371], ["Si", 0.001, 0.5074, 0.0011], ["Si", 0.1654, 0.8407, 0.0002], ["Si", 0.0017, 0.0077, 0.9997], ["Si", 0.1698, 0.3397, 0.9995], ["Si", 0.3342, 0.6707, 0.9997], ["Si", 0.3339, 0.1753, 0.0011], ["Si", 0.501, 0.5061, 0.9966], ["Si", 0.667, 0.8417, 0.9992], ["Si", 0.4978, 0.0035, 0.0022], ["Si", 0.6686, 0.336, 0.9977], ["Si", 0.8338, 0.673, 0.9964], ["Si", 0.8397, 0.1766, 0.9994], ["C", 0.1677, 0.673, 0.0138], ["C", 0.3324, 0.0064, 0.0147], ["C", 0.1677, 0.1727, 0.0143], ["C", 0.3368, 0.5052, 0.0132], ["C", 0.4995, 0.8371, 0.0142], ["C", 0.5039, 0.3406, 0.0124], ["C", 0.6675, 0.6722, 0.0117], ["C", 0.8345, 0.0067, 0.0135], ["C", 0.6685, 0.171, 0.0133], ["C", 0.8325, 0.5051, 0.0124], ["C", 0.9977, 0.8372, 0.0132], ["C", 0.0036, 0.3419, 0.0143], ["Si", 0.1668, 0.6675, 0.0543], ["Si", 0.3327, 0.0009, 0.0547], ["Si", 0.1668, 0.1676, 0.0543], ["Si", 0.3344, 0.5008, 0.0537], ["Si", 0.5, 0.8334, 0.0544], ["Si", 0.5012, 0.3353, 0.0535], ["Si", 0.6668, 0.6673, 0.053], ["Si", 0.8335, 0.0014, 0.054], ["Si", 0.6679, 0.1679, 0.0541], ["Si", 0.8327, 0.5011, 0.0535], ["Si", 0.9989, 0.8334, 0.0537], ["Si", 0.0003, 0.3342, 0.0544], ["C", 0.1667, 0.5, 0.0678], ["C", 0.3333, 0.8333, 0.0678], ["C", 0.1667, 1.0, 0.0678], ["C", 0.3333, 0.3333, 0.0678], ["C", 0.5, 0.6667, 0.0678], ["C", 0.5, 0.1667, 0.0678], ["C", 0.6667, 0.5, 0.0678], ["C", 0.8333, 0.8333, 0.0678], ["C", 0.6667, 1.0, 0.0678], ["C", 0.8333, 0.3333, 0.0678], ["C", 0.0, 0.6667, 0.0678], ["C", 0.0, 0.1667, 0.0678], ["Si", 0.1667, 0.5, 0.1086], ["Si", 0.3333, 0.8333, 0.1086], ["Si", 0.1667, 1.0, 0.1086], ["Si", 0.3333, 0.3333, 0.1086], ["Si", 0.5, 0.6667, 0.1086], ["Si", 0.5, 0.1667, 0.1086], ["Si", 0.6667, 0.5, 0.1086], ["Si", 0.8333, 0.8333, 0.1086], ["Si", 0.6667, 1.0, 0.1086], ["Si", 0.8333, 0.3333, 0.1086], ["Si", 0.0, 0.6667, 0.1086], ["Si", 0.0, 0.1667, 0.1086], ["C", 0.1667, 0.6667, 0.1222], ["C", 0.3333, 0.0, 0.1222], ["C", 0.1667, 0.1667, 0.1222], ["C", 0.3333, 0.5, 0.1222], ["C", 0.5, 0.8333, 0.1222], ["C", 0.5, 0.3333, 0.1222], ["C", 0.6667, 0.6667, 0.1222], ["C", 0.8333, 0.0, 0.1222], ["C", 0.6667, 0.1667, 0.1222], ["C", 0.8333, 0.5, 0.1222], ["C", 0.0, 0.8333, 0.1222], ["C", 0.0, 0.3333, 0.1222], ["Si", 0.1667, 0.6667, 0.1629], ["Si", 0.3333, 0.0, 0.1629], ["Si", 0.1667, 0.1667, 0.1629], ["Si", 0.3333, 0.5, 0.1629], ["Si", 0.5, 0.8333, 0.1629], ["Si", 0.5, 0.3333, 0.1629], ["Si", 0.6667, 0.6667, 0.1629], ["Si", 0.8333, 0.0, 0.1629], ["Si", 0.6667, 0.1667, 0.1629], ["Si", 0.8333, 0.5, 0.1629], ["Si", 0.0, 0.8333, 0.1629], ["Si", 0.0, 0.3333, 0.1629], ["C", 1.0, 0.5, 0.1764], ["C", 0.1667, 0.8333, 0.1764], ["C", 0.0, 0.0, 0.1764], ["C", 0.1667, 0.3333, 0.1764], ["C", 0.3333, 0.6667, 0.1764], ["C", 0.3333, 0.1667, 0.1764], ["C", 0.5, 0.5, 0.1764], ["C", 0.6667, 0.8333, 0.1764], ["C", 0.5, 1.0, 0.1764], ["C", 0.6667, 0.3333, 0.1764], ["C", 0.8333, 0.6667, 0.1764], ["C", 0.8333, 0.1667, 0.1764], ["Si", 1.0, 0.5, 0.2172], ["Si", 0.1667, 0.8333, 0.2172], ["Si", 0.0, 0.0, 0.2172], ["Si", 0.1667, 0.3333, 0.2172], ["Si", 0.3333, 0.6667, 0.2172], ["Si", 0.3333, 0.1667, 0.2172], ["Si", 0.5, 0.5, 0.2172], ["Si", 0.6667, 0.8333, 0.2172], ["Si", 0.5, 1.0, 0.2172], ["Si", 0.6667, 0.3333, 0.2172], ["Si", 0.8333, 0.6667, 0.2172], ["Si", 0.8333, 0.1667, 0.2172], ["C", 0.1667, 0.6667, 0.2308], ["C", 0.3333, 0.0, 0.2308], ["C", 0.1667, 0.1667, 0.2308], ["C", 0.3333, 0.5, 0.2308], ["C", 0.5, 0.8333, 0.2308], ["C", 0.5, 0.3333, 0.2308], ["C", 0.6667, 0.6667, 0.2308], ["C", 0.8333, 0.0, 0.2308], ["C", 0.6667, 0.1667, 0.2308], ["C", 0.8333, 0.5, 0.2308], ["C", 0.0, 0.8333, 0.2308], ["C", 0.0, 0.3333, 0.2308], ["H", 0.1667, 0.6667, 0.2539], ["H", 0.3333, 0.0, 0.2539], ["H", 0.1667, 0.1667, 0.2539], ["H", 0.3333, 0.5, 0.2539], ["H", 0.5, 0.8333, 0.2539], ["H", 0.5, 0.3333, 0.2539], ["H", 0.6667, 0.6667, 0.2539], ["H", 0.8333, 0.0, 0.2539], ["H", 0.6667, 0.1667, 0.2539], ["H", 0.8333, 0.5, 0.2539], ["H", 0.0, 0.8333, 0.2539], ["H", 0.0, 0.3333, 0.2539], ["O", 0.8129, 0.4427, 0.6932], ["O", 0.1987, 0.3466, 0.7911], ["O", 0.1133, 0.2975, 0.6889], ["La", 0.8695, 0.2609, 0.6758], ["O", 0.158, 0.1051, 0.7277], ["O", 0.8017, 0.654, 0.6265], ["O", 0.7542, 0.5077, 0.7694], ["N", 0.1697, 0.8465, 0.9633], ["N", 0.419, 0.1434, 0.6804], ["O", 0.8013, 0.952, 0.9127], ["La", 0.4741, 0.7581, 0.7729], ["Ga", 0.7177, 0.0925, 0.743], ["O", 0.4355, 0.1525, 0.854], ["O", 0.9112, 0.2387, 0.748], ["La", 0.8927, 0.1016, 0.7967], ["La", 0.5856, 0.7043, 0.9242], ["Ga", 0.388, 0.665, 0.8679], ["Ga", 0.4848, 0.1542, 0.6426], ["O", 0.6443, 0.3269, 0.6283], ["La", 0.9197, 0.8969, 0.7272], ["O", 0.6409, 0.067, 0.7798], ["O", 0.493, 0.8566, 0.9121], ["Ga", 0.3306, 0.8646, 0.8985], ["N", 0.193, 0.554, 0.8502], ["La", 0.2155, 0.3592, 0.7392], ["La", 0.5209, 0.0492, 0.8235], ["O", 0.848, 0.6849, 0.8991], ["O", 0.6973, 0.6466, 0.7213], ["N", 0.5718, 0.6934, 0.8666], ["Ga", 0.1774, 0.6846, 0.9483], ["O", 0.0084, 0.511, 0.9649], ["O", 0.894, 0.8988, 0.8505], ["Ga", 0.6999, 0.8445, 0.843], ["O", 0.5399, 0.4018, 0.8953], ["O", 0.1868, 0.592, 0.753], ["La", 0.9793, 0.6579, 0.6632], ["O", 0.3901, 0.6142, 0.7203], ["O", 0.736, 0.5783, 0.8413], ["N", 0.3846, 0.8183, 0.6816], ["Ga", 0.3331, 0.0168, 0.9496], ["O", 0.3589, 0.1701, 0.7954], ["Ga", 0.5517, 0.5043, 0.859], ["O", 0.3644, 0.8989, 0.7348], ["La", 0.1663, 0.1027, 0.6714], ["O", 0.0142, 0.7618, 0.7532], ["La", 0.997, 0.8973, 0.9264], ["La", 0.8603, 0.7255, 0.798], ["Ga", 0.6018, 0.6045, 0.6321], ["O", 0.3295, 0.1655, 0.6253], ["O", 0.3516, 0.6798, 0.6242], ["La", 0.9036, 0.14, 0.88], ["O", 0.6786, 0.3273, 0.9629], ["O", 0.1929, 0.3369, 0.6267], ["Ga", 0.2706, 0.7027, 0.718], ["O", 0.6789, 0.2267, 0.8994], ["O", 0.3224, 0.535, 0.9012], ["Ga", 0.5023, 0.2065, 0.8908], ["O", 0.4529, 0.3591, 0.7331], ["O", 0.0381, 0.8717, 0.6868], ["O", 0.4952, 0.5053, 0.9614], ["N", 0.021, 0.4993, 0.6329], ["O", 0.9897, 0.9744, 0.7799], ["Ga", 0.9003, 0.725, 0.8612], ["Ga", 0.3534, 0.8399, 0.6433], ["Ga", 0.1338, 0.5166, 0.8944], ["O", 0.0023, 0.0146, 0.9653], ["La", 0.5807, 0.4, 0.692], ["O", 0.6864, 0.9014, 0.7399], ["O", 0.3709, 0.8381, 0.8602], ["O", 0.6695, 0.8161, 0.6254], ["La", 0.5942, 0.7826, 0.6949], ["O", 0.0476, 0.2137, 0.8384], ["Ga", 0.2036, 0.4004, 0.8316], ["O", 0.9964, 0.9918, 0.6265], ["Ga", 0.2017, 0.7302, 0.8342], ["O", 0.6515, 0.1131, 0.7076], ["Ga", 0.9945, 0.3219, 0.9508], ["N", 0.3431, 0.043, 0.9098], ["O", 0.1797, 0.8303, 0.6274], ["Ga", 0.8318, 0.9892, 0.6418], ["N", 0.5003, 0.0038, 0.6265], ["La", 0.2965, 0.319, 0.9266], ["O", 0.8349, 0.6727, 0.9611], ["O", 0.5218, 0.5633, 0.6674], ["Ga", 0.3842, 0.3537, 0.8001], ["Ga", 0.449, 0.0049, 0.6999], ["O", 0.1026, 0.5819, 0.6966], ["O", 0.4873, 0.0082, 0.9671], ["La", 0.191, 0.0894, 0.8496], ["La", 0.8013, 0.4698, 0.9236], ["O", 0.7218, 0.0333, 0.8417], ["O", 0.8359, 0.9806, 0.6808], ["N", 0.371, 0.3822, 0.8399], ["N", 0.8334, 0.155, 0.6298], ["La", 0.2343, 0.506, 0.6619], ["O", 0.3335, 0.1755, 0.9657], ["N", 0.9746, 0.3524, 0.9112], ["O", 0.3369, 0.8264, 0.8033], ["N", 0.0653, 0.7902, 0.8359], ["La", 0.671, 0.0599, 0.9345], ["La", 0.9484, 0.5176, 0.7422], ["O", 0.3291, 0.6736, 0.9647], ["O", 0.6602, 0.8558, 0.9647], ["O", 0.6918, 0.8246, 0.8026], ["O", 0.1174, 0.1284, 0.8943], ["La", 0.2325, 0.9922, 0.7616], ["Ga", 0.6045, 0.5159, 0.7518], ["N", 0.1642, 0.3386, 0.9633], ["O", 0.4893, 0.5314, 0.7797], ["N", 0.1527, 0.6921, 0.9085]]}, "structure_after_r2scan": {"lattice_angstrom": [[9.228, 5.328, 0.0], [-9.228, 5.328, 0.0], [0.0, 0.0, 46.367]], "sites_fractional": [["Si", 0.0018, 0.494, 0.5946], ["Si", 0.1679, 0.8292, 0.5919], ["Si", 0.0015, 0.9979, 0.5912], ["Si", 0.1694, 0.3296, 0.5921], ["Si", 0.3349, 0.6645, 0.5891], ["Si", 0.3305, 0.1636, 0.5907], ["Si", 0.4998, 0.4991, 0.5886], ["Si", 0.6666, 0.8305, 0.5892], ["Si", 0.5033, 0.9995, 0.5904], ["Si", 0.6633, 0.3314, 0.593], ["Si", 0.8304, 0.6624, 0.5913], ["Si", 0.8314, 0.1659, 0.5931], ["C", 0.1659, 0.6625, 0.5777], ["C", 0.3318, 0.9965, 0.5773], ["C", 0.1654, 0.1628, 0.5771], ["C", 0.3317, 0.4972, 0.5766], ["C", 0.5017, 0.8323, 0.5765], ["C", 0.4986, 0.3299, 0.5773], ["C", 0.6698, 0.6673, 0.5754], ["C", 0.8338, 0.999, 0.5779], ["C", 0.6678, 0.1683, 0.5779], ["C", 0.8338, 0.4964, 0.5794], ["C", 0.0002, 0.8295, 0.5788], ["C", 0.0012, 0.3285, 0.5784], ["Si", 0.1654, 0.6653, 0.537], ["Si", 0.3329, 0.9992, 0.5368], ["Si", 0.1664, 0.1662, 0.5368], ["Si", 0.3328, 0.4993, 0.5364], ["Si", 0.5005, 0.8335, 0.5363], ["Si", 0.5, 0.3328, 0.5368], ["Si", 0.6675, 0.6669, 0.5358], ["Si", 0.8335, 0.0002, 0.537], ["Si", 0.6674, 0.1677, 0.5372], ["Si", 0.8335, 0.4989, 0.5378], ["Si", 0.0001, 0.8324, 0.5373], ["Si", 0.0001, 0.3332, 0.5374], ["C", 0.1667, 0.5, 0.5233], ["C", 0.3333, 0.8333, 0.5233], ["C", 0.1667, 1.0, 0.5233], ["C", 0.3333, 0.3333, 0.5233], ["C", 0.5, 0.6667, 0.5233], ["C", 0.5, 0.1667, 0.5233], ["C", 0.6667, 0.5, 0.5233], ["C", 0.8333, 0.8333, 0.5233], ["C", 0.6667, 1.0, 0.5233], ["C", 0.8333, 0.3333, 0.5233], ["C", 0.0, 0.6667, 0.5233], ["C", 0.0, 0.1667, 0.5233], ["Si", 0.1667, 0.5, 0.4824], ["Si", 0.3333, 0.8333, 0.4824], ["Si", 0.1667, 1.0, 0.4824], ["Si", 0.3333, 0.3333, 0.4824], ["Si", 0.5, 0.6667, 0.4824], ["Si", 0.5, 0.1667, 0.4824], ["Si", 0.6667, 0.5, 0.4824], ["Si", 0.8333, 0.8333, 0.4824], ["Si", 0.6667, 1.0, 0.4824], ["Si", 0.8333, 0.3333, 0.4824], ["Si", 0.0, 0.6667, 0.4824], ["Si", 0.0, 0.1667, 0.4824], ["C", 0.1667, 0.6667, 0.4688], ["C", 0.3333, 0.0, 0.4688], ["C", 0.1667, 0.1667, 0.4688], ["C", 0.3333, 0.5, 0.4688], ["C", 0.5, 0.8333, 0.4688], ["C", 0.5, 0.3333, 0.4688], ["C", 0.6667, 0.6667, 0.4688], ["C", 0.8333, 0.0, 0.4688], ["C", 0.6667, 0.1667, 0.4688], ["C", 0.8333, 0.5, 0.4688], ["C", 0.0, 0.8333, 0.4688], ["C", 0.0, 0.3333, 0.4688], ["Si", 0.1667, 0.6667, 0.4281], ["Si", 0.3333, 0.0, 0.4281], ["Si", 0.1667, 0.1667, 0.4281], ["Si", 0.3333, 0.5, 0.4281], ["Si", 0.5, 0.8333, 0.4281], ["Si", 0.5, 0.3333, 0.4281], ["Si", 0.6667, 0.6667, 0.4281], ["Si", 0.8333, 0.0, 0.4281], ["Si", 0.6667, 0.1667, 0.4281], ["Si", 0.8333, 0.5, 0.4281], ["Si", 0.0, 0.8333, 0.4281], ["Si", 0.0, 0.3333, 0.4281], ["C", 1.0, 0.5, 0.4147], ["C", 0.1667, 0.8333, 0.4147], ["C", 0.0, 0.0, 0.4147], ["C", 0.1667, 0.3333, 0.4147], ["C", 0.3333, 0.6667, 0.4147], ["C", 0.3333, 0.1667, 0.4147], ["C", 0.5, 0.5, 0.4147], ["C", 0.6667, 0.8333, 0.4147], ["C", 0.5, 1.0, 0.4147], ["C", 0.6667, 0.3333, 0.4147], ["C", 0.8333, 0.6667, 0.4147], ["C", 0.8333, 0.1667, 0.4147], ["Si", 1.0, 0.5, 0.3738], ["Si", 0.1667, 0.8333, 0.3738], ["Si", 0.0, 0.0, 0.3738], ["Si", 0.1667, 0.3333, 0.3738], ["Si", 0.3333, 0.6667, 0.3738], ["Si", 0.3333, 0.1667, 0.3738], ["Si", 0.5, 0.5, 0.3738], ["Si", 0.6667, 0.8333, 0.3738], ["Si", 0.5, 1.0, 0.3738], ["Si", 0.6667, 0.3333, 0.3738], ["Si", 0.8333, 0.6667, 0.3738], ["Si", 0.8333, 0.1667, 0.3738], ["C", 0.1667, 0.6667, 0.3602], ["C", 0.3333, 0.0, 0.3602], ["C", 0.1667, 0.1667, 0.3602], ["C", 0.3333, 0.5, 0.3602], ["C", 0.5, 0.8333, 0.3602], ["C", 0.5, 0.3333, 0.3602], ["C", 0.6667, 0.6667, 0.3602], ["C", 0.8333, 0.0, 0.3602], ["C", 0.6667, 0.1667, 0.3602], ["C", 0.8333, 0.5, 0.3602], ["C", 0.0, 0.8333, 0.3602], ["C", 0.0, 0.3333, 0.3602], ["H", 0.1667, 0.6667, 0.3371], ["H", 0.3333, 0.0, 0.3371], ["H", 0.1667, 0.1667, 0.3371], ["H", 0.3333, 0.5, 0.3371], ["H", 0.5, 0.8333, 0.3371], ["H", 0.5, 0.3333, 0.3371], ["H", 0.6667, 0.6667, 0.3371], ["H", 0.8333, 0.0, 0.3371], ["H", 0.6667, 0.1667, 0.3371], ["H", 0.8333, 0.5, 0.3371], ["H", 0.0, 0.8333, 0.3371], ["H", 0.0, 0.3333, 0.3371], ["Si", 0.9993, 0.5054, 0.0008], ["Si", 0.164, 0.8375, 0.0004], ["Si", 0.001, 0.0025, 0.0], ["Si", 0.1675, 0.3328, 0.9991], ["Si", 0.3315, 0.6663, 0.9996], ["Si", 0.3335, 0.1715, 0.0009], ["Si", 0.4991, 0.5018, 0.9966], ["Si", 0.6623, 0.8349, 0.9998], ["Si", 0.4935, 0.9975, 0.0024], ["Si", 0.6694, 0.3337, 0.9982], ["Si", 0.832, 0.6693, 0.9967], ["Si", 0.8334, 0.1672, 0.0091], ["C", 0.1658, 0.6691, 0.0137], ["C", 0.3309, 0.0032, 0.0148], ["C", 0.1665, 0.1686, 0.0141], ["C", 0.3334, 0.5005, 0.0128], ["C", 0.4966, 0.8328, 0.0142], ["C", 0.5035, 0.337, 0.0122], ["C", 0.6656, 0.6683, 0.0118], ["C", 0.8324, 1.0, 0.0143], ["C", 0.6649, 0.166, 0.0141], ["C", 0.832, 0.5021, 0.0126], ["C", 0.9964, 0.8335, 0.0133], ["C", 0.0006, 0.3372, 0.0134], ["Si", 0.1664, 0.6674, 0.0542], ["Si", 0.332, 1.0, 0.0547], ["Si", 0.1674, 0.167, 0.0543], ["Si", 0.3342, 0.4999, 0.0535], ["Si", 0.4986, 0.8319, 0.0544], ["Si", 0.5012, 0.3352, 0.0534], ["Si", 0.666, 0.6662, 0.053], ["Si", 0.833, 0.9988, 0.0553], ["Si", 0.6657, 0.1666, 0.0554], ["Si", 0.8328, 0.5014, 0.0536], ["Si", 0.9991, 0.8328, 0.0538], ["Si", 0.001, 0.3348, 0.0552], ["C", 0.1667, 0.5, 0.0678], ["C", 0.3333, 0.8333, 0.0678], ["C", 0.1667, 1.0, 0.0678], ["C", 0.3333, 0.3333, 0.0678], ["C", 0.5, 0.6667, 0.0678], ["C", 0.5, 0.1667, 0.0678], ["C", 0.6667, 0.5, 0.0678], ["C", 0.8333, 0.8333, 0.0678], ["C", 0.6667, 1.0, 0.0678], ["C", 0.8333, 0.3333, 0.0678], ["C", 0.0, 0.6667, 0.0678], ["C", 0.0, 0.1667, 0.0678], ["Si", 0.1667, 0.5, 0.1086], ["Si", 0.3333, 0.8333, 0.1086], ["Si", 0.1667, 1.0, 0.1086], ["Si", 0.3333, 0.3333, 0.1086], ["Si", 0.5, 0.6667, 0.1086], ["Si", 0.5, 0.1667, 0.1086], ["Si", 0.6667, 0.5, 0.1086], ["Si", 0.8333, 0.8333, 0.1086], ["Si", 0.6667, 1.0, 0.1086], ["Si", 0.8333, 0.3333, 0.1086], ["Si", 0.0, 0.6667, 0.1086], ["Si", 0.0, 0.1667, 0.1086], ["C", 0.1667, 0.6667, 0.1222], ["C", 0.3333, 0.0, 0.1222], ["C", 0.1667, 0.1667, 0.1222], ["C", 0.3333, 0.5, 0.1222], ["C", 0.5, 0.8333, 0.1222], ["C", 0.5, 0.3333, 0.1222], ["C", 0.6667, 0.6667, 0.1222], ["C", 0.8333, 0.0, 0.1222], ["C", 0.6667, 0.1667, 0.1222], ["C", 0.8333, 0.5, 0.1222], ["C", 0.0, 0.8333, 0.1222], ["C", 0.0, 0.3333, 0.1222], ["Si", 0.1667, 0.6667, 0.1629], ["Si", 0.3333, 0.0, 0.1629], ["Si", 0.1667, 0.1667, 0.1629], ["Si", 0.3333, 0.5, 0.1629], ["Si", 0.5, 0.8333, 0.1629], ["Si", 0.5, 0.3333, 0.1629], ["Si", 0.6667, 0.6667, 0.1629], ["Si", 0.8333, 0.0, 0.1629], ["Si", 0.6667, 0.1667, 0.1629], ["Si", 0.8333, 0.5, 0.1629], ["Si", 0.0, 0.8333, 0.1629], ["Si", 0.0, 0.3333, 0.1629], ["C", 1.0, 0.5, 0.1764], ["C", 0.1667, 0.8333, 0.1764], ["C", 0.0, 0.0, 0.1764], ["C", 0.1667, 0.3333, 0.1764], ["C", 0.3333, 0.6667, 0.1764], ["C", 0.3333, 0.1667, 0.1764], ["C", 0.5, 0.5, 0.1764], ["C", 0.6667, 0.8333, 0.1764], ["C", 0.5, 1.0, 0.1764], ["C", 0.6667, 0.3333, 0.1764], ["C", 0.8333, 0.6667, 0.1764], ["C", 0.8333, 0.1667, 0.1764], ["Si", 1.0, 0.5, 0.2172], ["Si", 0.1667, 0.8333, 0.2172], ["Si", 0.0, 0.0, 0.2172], ["Si", 0.1667, 0.3333, 0.2172], ["Si", 0.3333, 0.6667, 0.2172], ["Si", 0.3333, 0.1667, 0.2172], ["Si", 0.5, 0.5, 0.2172], ["Si", 0.6667, 0.8333, 0.2172], ["Si", 0.5, 1.0, 0.2172], ["Si", 0.6667, 0.3333, 0.2172], ["Si", 0.8333, 0.6667, 0.2172], ["Si", 0.8333, 0.1667, 0.2172], ["C", 0.1667, 0.6667, 0.2308], ["C", 0.3333, 0.0, 0.2308], ["C", 0.1667, 0.1667, 0.2308], ["C", 0.3333, 0.5, 0.2308], ["C", 0.5, 0.8333, 0.2308], ["C", 0.5, 0.3333, 0.2308], ["C", 0.6667, 0.6667, 0.2308], ["C", 0.8333, 0.0, 0.2308], ["C", 0.6667, 0.1667, 0.2308], ["C", 0.8333, 0.5, 0.2308], ["C", 0.0, 0.8333, 0.2308], ["C", 0.0, 0.3333, 0.2308], ["H", 0.1667, 0.6667, 0.2539], ["H", 0.3333, 0.0, 0.2539], ["H", 0.1667, 0.1667, 0.2539], ["H", 0.3333, 0.5, 0.2539], ["H", 0.5, 0.8333, 0.2539], ["H", 0.5, 0.3333, 0.2539], ["H", 0.6667, 0.6667, 0.2539], ["H", 0.8333, 0.0, 0.2539], ["H", 0.6667, 0.1667, 0.2539], ["H", 0.8333, 0.5, 0.2539], ["H", 0.0, 0.8333, 0.2539], ["H", 0.0, 0.3333, 0.2539], ["O", 0.8064, 0.4241, 0.6943], ["O", 0.1944, 0.3268, 0.7908], ["O", 0.1258, 0.2854, 0.6888], ["La", 0.8743, 0.2463, 0.6822], ["O", 0.1473, 0.0804, 0.7274], ["O", 0.8013, 0.6497, 0.6269], ["O", 0.7443, 0.4824, 0.771], ["N", 0.1697, 0.8457, 0.9634], ["N", 0.4165, 0.132, 0.6809], ["O", 0.7982, 0.9449, 0.9131], ["La", 0.4705, 0.7355, 0.7726], ["Ga", 0.7146, 0.0765, 0.7425], ["O", 0.4333, 0.1377, 0.8537], ["O", 0.9066, 0.2298, 0.7403], ["La", 0.8838, 0.074, 0.7975], ["La", 0.5755, 0.6998, 0.9247], ["Ga", 0.3839, 0.6477, 0.8663], ["Ga", 0.4851, 0.1501, 0.643], ["O", 0.6416, 0.3247, 0.6285], ["La", 0.912, 0.8723, 0.7277], ["O", 0.6538, 0.0663, 0.7798], ["O", 0.496, 0.8647, 0.9144], ["Ga", 0.3344, 0.863, 0.8975], ["N", 0.1897, 0.5421, 0.8488], ["La", 0.2082, 0.3423, 0.739], ["La", 0.519, 0.0395, 0.822], ["O", 0.8443, 0.677, 0.8996], ["O", 0.6936, 0.6285, 0.7228], ["N", 0.5681, 0.6791, 0.8671], ["Ga", 0.1808, 0.6912, 0.9472], ["O", 0.0105, 0.5099, 0.9644], ["O", 0.8909, 0.8874, 0.8516], ["Ga", 0.6959, 0.8303, 0.8436], ["O", 0.5372, 0.3893, 0.8957], ["O", 0.1758, 0.5681, 0.7526], ["La", 0.9753, 0.6399, 0.6631], ["O", 0.3975, 0.6137, 0.7227], ["O", 0.7346, 0.5611, 0.8424], ["N", 0.3716, 0.7998, 0.6814], ["Ga", 0.3338, 0.0127, 0.9492], ["O", 0.3536, 0.151, 0.7968], ["Ga", 0.5489, 0.4911, 0.8589], ["O", 0.3559, 0.8807, 0.7349], ["La", 0.1597, 0.0845, 0.672], ["O", 0.0068, 0.741, 0.7538], ["La", 0.9923, 0.8908, 0.9264], ["La", 0.856, 0.7049, 0.7981], ["Ga", 0.601, 0.6016, 0.6325], ["O", 0.3283, 0.159, 0.6258], ["O", 0.3481, 0.6726, 0.6242], ["La", 0.9002, 0.1303, 0.8795], ["O", 0.6865, 0.3168, 0.9638], ["O", 0.1866, 0.3277, 0.6265], ["Ga", 0.2631, 0.6839, 0.7182], ["O", 0.675, 0.2153, 0.9007], ["O", 0.3155, 0.5265, 0.9013], ["Ga", 0.5004, 0.1932, 0.8902], ["O", 0.4458, 0.3418, 0.7334], ["O", 0.0223, 0.8439, 0.686], ["O", 0.4936, 0.5, 0.9614], ["N", 0.0141, 0.4781, 0.6312], ["O", 0.9899, 0.9546, 0.7816], ["Ga", 0.898, 0.7135, 0.8615], ["Ga", 0.3507, 0.8308, 0.6431], ["Ga", 0.1312, 0.5198, 0.8908], ["O", 0.9921, 0.0058, 0.9658], ["La", 0.5758, 0.3909, 0.6922], ["O", 0.6895, 0.888, 0.7416], ["O", 0.3721, 0.8248, 0.86], ["O", 0.6694, 0.8161, 0.6257], ["La", 0.5922, 0.7828, 0.6953], ["O", 0.0413, 0.1974, 0.8381], ["Ga", 0.197, 0.3833, 0.8308], ["O", 0.9957, 0.9936, 0.6267], ["Ga", 0.2029, 0.7228, 0.8336], ["O", 0.6401, 0.0786, 0.7067], ["Ga", 0.0479, 0.3741, 0.9438], ["N", 0.3377, 0.0376, 0.9096], ["O", 0.1737, 0.818, 0.6277], ["Ga", 0.8309, 0.9879, 0.6415], ["N", 0.5012, 0.998, 0.627], ["La", 0.3029, 0.3056, 0.9247], ["O", 0.8334, 0.6654, 0.9615], ["O", 0.5237, 0.5634, 0.6682], ["Ga", 0.3797, 0.3357, 0.8006], ["Ga", 0.4369, 0.9867, 0.6998], ["O", 0.098, 0.5537, 0.6956], ["O", 0.4882, 0.0075, 0.9674], ["La", 0.1845, 0.0715, 0.8488], ["La", 0.792, 0.4633, 0.9234], ["O", 0.7172, 0.0185, 0.8419], ["O", 0.8383, 0.9816, 0.6807], ["N", 0.3656, 0.3684, 0.8404], ["N", 0.8261, 0.1565, 0.6303], ["La", 0.2431, 0.4958, 0.6617], ["O", 0.3331, 0.1709, 0.9654], ["N", 0.9701, 0.3583, 0.9084], ["O", 0.3361, 0.8135, 0.8026], ["N", 0.0639, 0.7789, 0.8368], ["La", 0.6798, 0.0605, 0.9362], ["La", 0.9384, 0.4989, 0.7424], ["O", 0.3243, 0.6671, 0.9644], ["O", 0.6603, 0.8535, 0.9654], ["O", 0.6909, 0.8076, 0.8034], ["O", 0.1149, 0.1234, 0.8947], ["La", 0.2262, 0.974, 0.7625], ["Ga", 0.5978, 0.4948, 0.7527], ["N", 0.1573, 0.3224, 0.9628], ["O", 0.4874, 0.515, 0.781], ["N", 0.1551, 0.6923, 0.9077]]}, "definitions": "The barrier for holes is the channel's valence edge less the insulator's, and that for electrons is the insulator's conduction edge less the channel's. By our own rule, the glass's valence edge passes over one filled level for every 20 anions, which in oxides usually puts it 0.2 to 0.7 eV under the highest, and with nitrogen can put it further. Its conduction edge passes over up to as many empty levels that are spread over fewer than ten atoms.", "run_times": ["r²SCAN and HSE06 on the channel's crystal (8 atoms): 8 s on 16 vCPUs (Intel Xeon).", "melt, quench and vibrations of the glass with PET-MAD, 6 runs (104 atoms): 1,537 to 4,148 s each on 4 vCPUs (AMD EPYC).", "r²SCAN relaxation of the glass in the DFT code, 6 runs (104 atoms): 262 to 788 s each on 16 vCPUs (Intel Xeon).", "levels of the glass in the DFT code, once with HSE06 and twice with dielectric-dependent PBE0, 6 runs (104 atoms): 551 to 705 s each on 16 vCPUs (Intel Xeon).", "melt and quench of the insulator on the channel with PET-MAD, 10 runs (278 atoms): 1,069 to 2,446 s each on 16 vCPUs (AMD EPYC).", "r²SCAN relaxation of the stack in the DFT code, 10 runs (374 atoms): 213 to 881 s each on 16 vCPUs (Intel Xeon)."]}